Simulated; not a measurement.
{"formula": "Fe5Si3O12", "space_group": "Cc", "property": "refractive index and optical absorption", "method": {"name": "r²SCAN+U by independent particles, moved to HSE06's gap, without excitons, local fields, phonons or spin–orbit coupling", "program": "dft", "known_error": "We have no test on magnets, and in our tests on 54 other crystals with direct gaps over 1.2 eV, it missed the refractive index measured below the gap by 3% on average."}, "notes": ["In a magnet one shift for all transitions is crude, and those within an ion's own shell, which colour many such crystals, are missing.", "The onsets share the error of HSE06's gap. In our tests on 44 magnetic insulators of 3d metals, HSE06 missed the measured gap, mostly an edge of absorption, by 0.7 eV on average, and was usually too wide.", "Coordinates of k are in the reciprocal axes of the conventional cell.", "The remaining notes are on the crystal's structure and ground state.", "The crystal's structure is within 0.1 Å of space group R-3c.", "In our tests on oxides, the gap in r²SCAN with a U missed measured ones by 0.5 eV on average, and was about as often too wide as too narrow.", "r²SCAN+U can choose the wrong magnetic order, or give one to a crystal that really has none.", "With a U, an order of the d orbitals can distort a crystal far more than it really does."], "caution": "Some of these results are doubtful; see the notes after them.", "values": {"refractive_index_at_long_wavelengths": 1.96, "electronic_permittivity": 3.82, "refractive_index_at_589_nm": 2.02, "refractive_index_at_589_nm_by_polarisation": {"at 3° from c": 2.01, "at 47° from a": 2.02, "at 33° from b": 2.03}, "birefringence_at_long_wavelengths": 0.004, "birefringence_at_589_nm": 0.015, "abbe_number": null, "onset_of_direct_absorption_at_1_per_μm_eV": 2.44, "onset_above_band_gap_eV": 0.21, "onset_of_direct_absorption_at_10_per_μm_eV": 4.17, "direct_absorption_at_589_nm_per_μm": 0, "efficiency_of_an_ideal_solar_cell_0.5_μm_thick_by_direct_absorption_percent": 6.8}, "structure": {"cell": {"a": 11.749, "b": 16.626, "c": 10.156, "beta": 125.18}, "sites": [["Fe", "4a", 0, 0.0005, 0], ["Fe", "4a", 0, 0.1262, 0.7489], ["Fe", "4a", 0.0018, 0.3731, 0.253], ["Fe", "4a", 0.0626, 0.314, 0.6226], ["Fe", "4a", 0.19, 0.0632, 0.3768], ["Fe", "4a", 0.2509, 0.2501, 0.9999], ["Fe", "4a", 0.2519, 0.2495, 0.5013], ["Fe", "4a", 0.3112, 0.437, 0.6244], ["Fe", "4a", 0.4421, 0.1868, 0.3762], ["Fe", "4a", 0.4998, 0.0007, 0.5002], ["Si", "4a", 0.0613, 0.1877, 0.1251], ["Si", "4a", 0.1888, 0.4367, 0.8766], ["Si", "4a", 0.2495, 0.3759, 0.2489], ["Si", "4a", 0.2506, 0.1236, 0.7497], ["Si", "4a", 0.311, 0.0633, 0.1244], ["Si", "4a", 0.4402, 0.3133, 0.8775], ["O", "4a", 0.0016, 0.0976, 0.1177], ["O", "4a", 0.0506, 0.2588, 0.4158], ["O", "4a", 0.0838, 0.208, 0.9837], ["O", "4a", 0.0867, 0.3939, 0.1019], ["O", "4a", 0.1164, 0.4915, 0.4148], ["O", "4a", 0.1355, 0.3458, 0.8781], ["O", "4a", 0.1446, 0.0493, 0.7131], ["O", "4a", 0.1463, 0.0482, 0.9808], ["O", "4a", 0.1472, 0.4382, 0.6924], ["O", "4a", 0.1805, 0.1963, 0.7892], ["O", "4a", 0.2061, 0.1878, 0.3068], ["O", "4a", 0.2308, 0.3542, 0.3928], ["O", "4a", 0.2675, 0.1443, 0.6042], ["O", "4a", 0.2967, 0.3124, 0.6946], ["O", "4a", 0.322, 0.304, 0.211], ["O", "4a", 0.3504, 0.0613, 0.3074], ["O", "4a", 0.3535, 0.4528, 0.0191], ["O", "4a", 0.3544, 0.4509, 0.2865], ["O", "4a", 0.3653, 0.154, 0.1231], ["O", "4a", 0.3843, 0.0084, 0.5872], ["O", "4a", 0.4139, 0.1048, 0.8947], ["O", "4a", 0.417, 0.2945, 0.0187], ["O", "4a", 0.4536, 0.2399, 0.5934], ["O", "4a", 0.4985, 0.4035, 0.8822]], "relaxed_in": "r²SCAN+U (U = 2.5 eV on Fe)", "starting_structure": "a calculated one from the Materials Project"}, "ground_state": {"method": "r²SCAN+U", "program": "dft", "energy_above_hull_meV_per_atom": 42, "magnetic_order": "ferrimagnetic"}, "notes_on_the_results": {"notes": ["Every transition is moved up by 0.51 eV, which makes the least direct gap 2.27 eV, as in HSE06. The band gap in HSE06 is 2.24 eV, and without phonons nothing is absorbed between the two.", "The transition across r²SCAN+U's least direct gap, at a point near k = (0.14, 0.37, −0.07), is forbidden or nearly so: its Kane energy 2|p|²/m is under 0.01 eV. The first transition at that point whose mean Kane energy is 1 eV or more lies 2.94 eV higher.", "Some polarisation reaches 1 per μm at 2.43 eV, but from 2.73 to 3.31 eV none does, and only at 3.35 eV do they all. The first polarisation lies nearly perpendicular to the bc plane and the last at 25° from c, 73° apart. In between, the strongest absorption falls back to 0.00 per μm, at 3.02 eV.", "Up to 9 eV, the mean ε₂, smoothed by 0.1 eV, has 5 peaks, of which the lowest in energy and the most prominent are 0.20 at 2.5 eV, 1.6 at 4.4 eV, 2.6 at 5.9 eV and 2.5 at 8.0 eV.", "The mean index rises by 0.0181 from 656 to 486 nm, for an Abbe number of 56.5, which doesn't count, since the crystal absorbs at or near those wavelengths.", "Sunlight (AM1.5G) offers 10.0 mA/cm² above the band gap of 2.24 eV, of which a film 500 nm thick on a mirror, with no reflection at its front, absorbs 3.9. With only the radiative loss of a perfect absorber with that gap, a film's efficiency would be 6.8%.", "A weaker band lies below the main absorption, and the onset at 1 per μm may be either's.", "The remaining notes are on the crystal's structure and ground state.", "The crystal's relaxation began in space group Ia-3d with 80 atoms in the primitive cell, and didn't keep that symmetry."]}, "run_times": {"this_property": ["HSE06 single point with band energies, 2 runs (80 atoms, 8 k-points, bands at 2 k-points, spin-polarised): 4.4 to 8.2 min each on 32 vCPUs.", "PBEsol+U single point, 2 runs (80 atoms, 8 k-points, spin-polarised): 29 to 48 s each on 16 vCPUs (AMD EPYC).", "PBEsol+U search for the lowest filling of the orbitals (80 atoms, 8 k-points, spin-polarised, light settings): 3.1 min on 16 vCPUs (AMD EPYC).", "r²SCAN+U single point with independent-particle optics (80 atoms, 60 k-points, 633 bands, k·p interpolation between the k-points, spin-polarised): 14 min on 16 vCPUs (AMD EPYC).", "r²SCAN+U single point with independent-particle optics (80 atoms, 60 k-points, 1 k-point for the optics, 204 empty bands, spin-polarised): 64 min on 16 vCPUs (AMD EPYC).", "Together these used 29 vCPU-hours."]}}